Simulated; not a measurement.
{"formula": "Mg2RhO2(BO3)", "space_group": "Pbam", "property": "electric field gradients and quadrupole couplings", "method": {"name": "r²SCAN", "program": "dft", "known_error": "In our tests on 74 crystals, 83 quadrupole couplings of various elements lay typically 10% from the measured ones, and within 25% four times in five, though small ones can be far off."}, "notes": ["The gradients are for atoms at rest. Vzz is the tensor's principal value of largest size. A coupling is the size of eQVzz/h, for the isotope's tabulated quadrupole moment Q (Stone, IAEA, INDC(NDS)-0833, 2021). A site's number counts its element's sites in the structure's order.", "The remaining notes are on the crystal's structure and ground state.", "In our tests on compounds of Rh, Ir, Pd, Pt or Au with oxygen or a halogen, the gap in r²SCAN was typically 30 to 50% narrower than HSE06's, which may itself be too wide."], "caution": "Some of these results are doubtful; see the notes after them.", "structure": {"cell": {"a": 9.201, "b": 12.188, "c": 3.093}, "sites": [["Mg", "2a", 0, 0, 0], ["Mg", "2d", 0, 0.5, 0.5], ["Mg", "4g", 0.0026, 0.2818, 0], ["Rh", "4h", 0.2437, 0.1114, 0.5], ["B", "4h", 0.229, 0.8595, 0.5], ["O", "4g", 0.1072, 0.1421, 0], ["O", "4g", 0.1137, 0.577, 0], ["O", "4h", 0.123, 0.358, 0.5], ["O", "4h", 0.1481, 0.9563, 0.5], ["O", "4h", 0.1498, 0.7625, 0.5]], "relaxed_in": "r²SCAN", "starting_structure": "a guess, made by putting other elements into another crystal's structure, and relaxing or resizing it with learned potentials"}, "values": {"sites": {"Mg1": {"Vzz_1e21_V_per_m2": -2.75, "asymmetry": 0.04, "isotope": "25Mg", "quadrupole_coupling_size_MHz": 13.2, "highest_NQR_line_MHz": 3.97}, "Mg2": {"Vzz_1e21_V_per_m2": 0.93, "asymmetry": 0.37, "isotope": "25Mg", "quadrupole_coupling_size_MHz": 4.49, "highest_NQR_line_MHz": 1.31}, "Mg3": {"Vzz_1e21_V_per_m2": -2.78, "asymmetry": 0.03, "isotope": "25Mg", "quadrupole_coupling_size_MHz": 13.4, "highest_NQR_line_MHz": 4.01}, "Rh": {"Vzz_1e21_V_per_m2": 3.22, "asymmetry": 0.26}, "B": {"Vzz_1e21_V_per_m2": 2.69, "asymmetry": 0.15, "Vzz_axis": "along c", "isotope": "11B", "quadrupole_coupling_size_MHz": 2.64, "highest_NQR_line_MHz": 1.32}, "O1": {"Vzz_1e21_V_per_m2": -9.18, "asymmetry": 0.54, "isotope": "17O", "quadrupole_coupling_size_MHz": 5.68, "highest_NQR_line_MHz": 1.62}, "O2": {"Vzz_1e21_V_per_m2": -9.17, "asymmetry": 0.45, "isotope": "17O", "quadrupole_coupling_size_MHz": 5.68, "highest_NQR_line_MHz": 1.64}, "O3": {"Vzz_1e21_V_per_m2": -6.12, "asymmetry": 0.97, "isotope": "17O", "quadrupole_coupling_size_MHz": 3.79, "highest_NQR_line_MHz": 1.01}, "O4": {"Vzz_1e21_V_per_m2": 6.97, "asymmetry": 0.14, "isotope": "17O", "quadrupole_coupling_size_MHz": 4.31, "highest_NQR_line_MHz": 1.29}, "O5": {"Vzz_1e21_V_per_m2": 6.29, "asymmetry": 0.24, "isotope": "17O", "quadrupole_coupling_size_MHz": 3.89, "highest_NQR_line_MHz": 1.16}}}, "ground_state": {"method": "r²SCAN", "program": "dft", "energy_above_hull_meV_per_atom": 0, "magnetic_order": "none"}, "notes_on_the_results": {"notes": ["By Löwdin's projections, B's p orbital along the axis of Vzz holds 0.54 electrons, and the two across it 0.64 each on average. These counts move charge from anions to cations, so they compare only between sites with like neighbours, and to about 0.03 electron. In our tests an imbalance of under 0.2 electron followed the gradient poorly.", "Where the asymmetry is near 1, Vzz's sign and axis say little."]}, "run_times": {"this_property": ["r²SCAN single point with electric field gradients (36 atoms, 108 k-points): 12 s on 16 vCPUs (AMD EPYC).", "r²SCAN single point (36 atoms, 108 k-points): 18 s on 16 vCPUs (AMD EPYC).", "Together these used 8.0 vCPU-minutes."]}}